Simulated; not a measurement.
{"formula": "MgTi2V", "space_group": "P4/mmm", "property": "optical response and colour of a metal", "method": {"name": "r²SCAN", "program": "dft", "known_error": "In our tests on 21 metals, its reflectance near 633 nm missed the measured one by 4 percentage points in the median, but by 19 to 28 in copper, TiN and AuAl₂, and in an earlier test by 38 in VN."}, "notes": ["The spectrum is that of independent particles, without local fields or spin–orbit coupling. The free electrons' damping isn't calculated, but taken as 0.1 eV. The transitions between bands are smeared by 0.1 eV, and their lifetimes, which would smooth peaks and dips, are left out.", "A reflectance is a flat surface's at normal incidence, and the colour is that of its mirror reflection in daylight. They and ε are means over polarisations. The film is free-standing and has that mean ε, and the sunlight is AM1.5G. The sphere is far smaller than the wavelength, and a value for a range is a mean over photon energy. The dip is the lowest clear local minimum from 390 to 750 nm, and its place is only rough.", "These are the figures of the magnetic order that is given, and can change much with that order. The plasma energy and colour can be far off if the moments are false.", "The lowest plasmon is taken as the first energy at which ε₁ rises through zero with an ε₂ under 2, or under 5 if that zero is sharp. The strongest peak of energy loss can lie far higher. Over 8 eV ε₁ often grazes zero, so the plasmon can be many eV wide, and another zero could have counted. Its energy hasn't been tested against measurement.", "The remaining notes are on the crystal's structure and ground state.", "r²SCAN can give a metal moments that are too large, or that the real one lacks, and can choose the wrong order."], "values": {"unscreened_plasma_energy_of_free_electrons_eV": 2.65, "least_unscreened_plasma_energy_over_polarisations_eV": 2.04, "polarisation_of_plasmon_and_onset": "across c", "lowest_plasmon_eV": 14.59, "interband_onset_eV": null, "reflectance_percent": {"450 nm": 54, "550 nm": 52, "633 nm": 50, "650 nm": 50}, "permittivity_at_633_nm": {"ε1": 3.8, "ε2": 19}, "dip_in_reflectance": {"wavelength_nm": 650, "reflectance_percent": 50}, "interband_ε2": {"0.5 eV": 33, "0.75 eV": 57, "1 eV": 35, "1.25 eV": 31, "1.5 eV": 28, "2 eV": 19, "3 eV": 17, "5 eV": 5.7}, "colour_CIELAB": {"L*": 77, "a*": 1, "b*": -2, "C*": 2}, "sunlight_absorbed_by_an_opaque_piece_percent": 44, "daylight_through_a_10_nm_film_percent": 23, "width_of_hyperbolic_range_eV": 0.0, "absorption_of_a_small_sphere_in_water_um2_per_um3": {"400 to 700 nm": 13, "700 to 1350 nm": 5.0}, "mean_interband_ε2_from_800_to_2500_nm": 40}, "structure": {"cell": {"a": 3.16, "c": 7.132}, "sites": [["Mg", "1a", 0, 0, 0], ["Ti", "2h", 0.5, 0.5, 0.2893], ["V", "1b", 0, 0, 0.5]], "relaxed_in": "r²SCAN", "starting_structure": "a calculated one from the Alexandria database"}, "ground_state": {"method": "r²SCAN", "program": "dft", "energy_above_hull_meV_per_atom": 79, "magnetic_order": "ferromagnetic"}, "notes_on_the_results": {"notes": ["The free electrons' plasma energy is 2.65 eV (2.9 across c and 2.0 along c). The plasmon is given for light polarised across c, where the crystal conducts best. That polarisation's ε₁ first rises through zero at 0.42 eV, but with an ε₂ of 35 that is too damped to count as a plasmon. The lowest zero that is sharp, or has little loss, is the plasmon at 14.59 eV.", "Up to 8 eV, the mean ε₂ of the transitions between bands has local peaks of 67 at 0.7 eV and 6.2 at 6.1 eV. For light polarised across c, the ε₂ of the transitions between bands is already over 1 at 0.3 eV, the lowest energy that is looked at, so no onset is given. A clear window, in which it stays under 1 just above the plasmon, is looked for only where the plasmon lies under 5 eV.", "At 633 nm, by axis, ε is 0.47 + 21i across c and 11 + 15i along c. Depending on the polarisation, it reflects 54% across c and 44% along c, a contrast of 10 points.", "The absorption of a small sphere of it in water has no strong, clear peak between 0.5 and 5 eV, but rises to 91 μm² per μm³ by 5 eV. The sphere's plasmon needs ε₁ near −3.5 and a small ε₂.", "From 1.46 eV to 1.87 eV, ε₁ is negative for one polarisation and positive for another, and that is the widest of several such stretches. But to count as hyperbolic it has to be larger in size than ε₂ in both, and no such range is 0.05 eV wide. Within that stretch it comes nearest at 1.60 eV, where ε is −4.2 + 26i across c and 5.7 + 18i along c."]}, "run_times": {"this_property": ["r²SCAN single point with independent-particle optics (4 atoms, 2,904 k-points, 726-point k-mesh for the optics, 62 bands, k·p interpolation between the k-points, spin-polarised): 78 s on 4 vCPUs (Intel Xeon)."]}}